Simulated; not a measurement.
{"series": "Wet etching by H₂O₂, as an oxidant, with 4 further water molecules: MH–H with two M′H₃ groups", "what_changes": "the elements M and M′", "about": "These values are gathered from the members' own records, and the series may have further members that aren't given here. A pair of members is compared in the methods that have both. The methods disagree on it if two put it in opposite orders, each by more than any stated margin, and it's otherwise too close to tell if one is within that margin. Signs are counted likewise. A percentage is null where the mean size is within the margin. Agreement between methods doesn't show that they're right.", "quantities": [{"quantity": "the free-energy barrier at 25 °C, in kJ/mol, as the largest rise from the separate reactants, their complex or an intermediate", "methods_and_checks": ["Each cluster is a free molecule, whose name gives the bond that breaks after a dash, or as atoms 1 and 2 of its SMILES, and one step's rate isn't a film's etch rate. The functionals' values are def2-TZVPD single points by PySCF 2.15.1, in SMD water unless another continuum is named, on B3LYP-D4's structures, which a learned potential proposed, and with B3LYP-D4's vibrations. Any CCSD(T) is Psi4 1.11's DLPNO, with MP2's correction to the basis limit and ωB97M-V's solvation. The separate reactants are the cluster alone, and the etchant with its waters, each at 1 mol/L but for water, which is pure. Every method's barrier is along the path whose top is the lowest found by ωB97M-V, though it may start from a minimum beside that path, and every method's highest free energy is on that same path, which needn't be the lowest by the other methods. These calculations missed their check against measurements. ωB97M-V's barriers are 13 kJ/mol (17%) off on average for molecules in water, and order 49 of 53 clearly different pairs rightly, but its differences are about as far off as the measured ones are large. Against films' etch rates it's 27 kJ/mol (30%) off for Si, Ge and their compounds, and 44 (54%) too low for metals' oxides. It orders only 24 of 35 clear pairs of films rightly, and wrongly makes nitride faster than silica in dilute HF, and Ge slower than Si in H₂O₂.", "In our oxidations by peroxides, ωB97M-V is on average 14 kJ/mol (about 12% of the barrier) above CCSD(T) at 100 highest saddles whose O–O is over 1.7 Å, by up to 49, but on average level with it at 292 shorter ones. So a barrier with a long O–O is probably too high, and its choice between two mechanisms with unlike O–O lengths is unreliable.", "The products' complex is the lowest oxidised form that was found, which may lie further steps beyond the last saddle."], "members": [{"member": "SiH(SiH₃)₂–H", "note": "Oxidation in several steps.", "ωB97M-V": 145.0, "PBE0-D3(BJ)": 129.6, "r²SCAN-D4": 100.9, "LC-ωPBE-D3(BJ)": 164.9, "CCSD(T)": 145.4, "ωB97M-V in C-PCM": 146.3}, {"member": "GeH(GeH₃)₂–H", "note": "Oxidation in one step. Its record lists a doubt.", "ωB97M-V": 157.9, "PBE0-D3(BJ)": 124.7, "r²SCAN-D4": 88.4, "LC-ωPBE-D3(BJ)": 179.3, "ωB97M-V in C-PCM": 165.5}], "agreement": {"margin": 4.0, "all methods": {"on_each_member's_sign": {"agree": 2, "disagree": 0}, "on_each_pair's_order": {"agree": 0, "disagree": 1}}, "PBE0-D3(BJ) against ωB97M-V": {"on_each_member's_sign": {"agree": 2, "disagree": 0}, "on_each_pair's_order": {"agree": 0, "disagree": 1}, "mean_difference": -24.3, "mean_absolute_difference_as_percent_of_the_mean_size": 16.0, "mean_absolute_difference_in_changes_between_members_as_percent_of_their_mean_size": 138.0}, "r²SCAN-D4 against ωB97M-V": {"on_each_member's_sign": {"agree": 2, "disagree": 0}, "on_each_pair's_order": {"agree": 0, "disagree": 1}, "mean_difference": -56.8, "mean_absolute_difference_as_percent_of_the_mean_size": 37.5, "mean_absolute_difference_in_changes_between_members_as_percent_of_their_mean_size": 196.9}, "LC-ωPBE-D3(BJ) against ωB97M-V": {"on_each_member's_sign": {"agree": 2, "disagree": 0}, "on_each_pair's_order": {"agree": 1, "disagree": 0}, "mean_difference": 20.7, "mean_absolute_difference_as_percent_of_the_mean_size": 13.6, "mean_absolute_difference_in_changes_between_members_as_percent_of_their_mean_size": 11.6}, "ωB97M-V in C-PCM against ωB97M-V": {"on_each_member's_sign": {"agree": 2, "disagree": 0}, "on_each_pair's_order": {"agree": 1, "disagree": 0}, "mean_difference": 4.45, "mean_absolute_difference_as_percent_of_the_mean_size": 2.9, "mean_absolute_difference_in_changes_between_members_as_percent_of_their_mean_size": 48.8}}}, {"quantity": "the path's highest free energy above the separate reactants at 25 °C, in kJ/mol", "methods_and_checks": ["Each cluster is a free molecule, whose name gives the bond that breaks after a dash, or as atoms 1 and 2 of its SMILES, and one step's rate isn't a film's etch rate. The functionals' values are def2-TZVPD single points by PySCF 2.15.1, in SMD water unless another continuum is named, on B3LYP-D4's structures, which a learned potential proposed, and with B3LYP-D4's vibrations. Any CCSD(T) is Psi4 1.11's DLPNO, with MP2's correction to the basis limit and ωB97M-V's solvation. The separate reactants are the cluster alone, and the etchant with its waters, each at 1 mol/L but for water, which is pure. Every method's barrier is along the path whose top is the lowest found by ωB97M-V, though it may start from a minimum beside that path, and every method's highest free energy is on that same path, which needn't be the lowest by the other methods. These calculations missed their check against measurements. ωB97M-V's barriers are 13 kJ/mol (17%) off on average for molecules in water, and order 49 of 53 clearly different pairs rightly, but its differences are about as far off as the measured ones are large. Against films' etch rates it's 27 kJ/mol (30%) off for Si, Ge and their compounds, and 44 (54%) too low for metals' oxides. It orders only 24 of 35 clear pairs of films rightly, and wrongly makes nitride faster than silica in dilute HF, and Ge slower than Si in H₂O₂.", "In our oxidations by peroxides, ωB97M-V is on average 14 kJ/mol (about 12% of the barrier) above CCSD(T) at 100 highest saddles whose O–O is over 1.7 Å, by up to 49, but on average level with it at 292 shorter ones. So a barrier with a long O–O is probably too high, and its choice between two mechanisms with unlike O–O lengths is unreliable.", "The products' complex is the lowest oxidised form that was found, which may lie further steps beyond the last saddle."], "members": [{"member": "SiH(SiH₃)₂–H", "ωB97M-V": 145.0, "PBE0-D3(BJ)": 129.6, "r²SCAN-D4": 100.9, "LC-ωPBE-D3(BJ)": 164.9, "CCSD(T)": 145.4, "ωB97M-V in C-PCM": 146.3}, {"member": "GeH(GeH₃)₂–H", "ωB97M-V": 157.9, "PBE0-D3(BJ)": 124.7, "r²SCAN-D4": 88.4, "LC-ωPBE-D3(BJ)": 179.3, "ωB97M-V in C-PCM": 165.5}], "agreement": {"margin": 4.0, "all methods": {"on_each_member's_sign": {"agree": 2, "disagree": 0}, "on_each_pair's_order": {"agree": 0, "disagree": 1}}, "PBE0-D3(BJ) against ωB97M-V": {"on_each_member's_sign": {"agree": 2, "disagree": 0}, "on_each_pair's_order": {"agree": 0, "disagree": 1}, "mean_difference": -24.3, "mean_absolute_difference_as_percent_of_the_mean_size": 16.0, "mean_absolute_difference_in_changes_between_members_as_percent_of_their_mean_size": 138.0}, "r²SCAN-D4 against ωB97M-V": {"on_each_member's_sign": {"agree": 2, "disagree": 0}, "on_each_pair's_order": {"agree": 0, "disagree": 1}, "mean_difference": -56.8, "mean_absolute_difference_as_percent_of_the_mean_size": 37.5, "mean_absolute_difference_in_changes_between_members_as_percent_of_their_mean_size": 196.9}, "LC-ωPBE-D3(BJ) against ωB97M-V": {"on_each_member's_sign": {"agree": 2, "disagree": 0}, "on_each_pair's_order": {"agree": 1, "disagree": 0}, "mean_difference": 20.7, "mean_absolute_difference_as_percent_of_the_mean_size": 13.6, "mean_absolute_difference_in_changes_between_members_as_percent_of_their_mean_size": 11.6}, "ωB97M-V in C-PCM against ωB97M-V": {"on_each_member's_sign": {"agree": 2, "disagree": 0}, "on_each_pair's_order": {"agree": 1, "disagree": 0}, "mean_difference": 4.45, "mean_absolute_difference_as_percent_of_the_mean_size": 2.9, "mean_absolute_difference_in_changes_between_members_as_percent_of_their_mean_size": 48.8}}}, {"quantity": "the free energy of the whole reaction with the neutral reagent, between separate molecules with no explicit water at 25 °C, in kJ/mol", "methods_and_checks": ["Each cluster is a free molecule, whose name gives the bond that breaks after a dash, or as atoms 1 and 2 of its SMILES, and one step's rate isn't a film's etch rate. The functionals' values are def2-TZVPD single points by PySCF 2.15.1, in SMD water unless another continuum is named, on B3LYP-D4's structures, which a learned potential proposed, and with B3LYP-D4's vibrations. Any CCSD(T) is Psi4 1.11's DLPNO, with MP2's correction to the basis limit and ωB97M-V's solvation. The separate reactants are the cluster alone, and the etchant with its waters, each at 1 mol/L but for water, which is pure.", "Against eight measured equilibria, ωB97M-V's net reactions are 28 kJ/mol (109%) too favourable for the four in which HF replaces a borate's OH, and 6 (47%) off on average for the rest."], "members": [{"member": "SiH(SiH₃)₂–H", "ωB97M-V": -398.8, "PBE0-D3(BJ)": -393.0, "r²SCAN-D4": -395.1, "LC-ωPBE-D3(BJ)": -399.4, "CCSD(T)": -409.6, "ωB97M-V in C-PCM": -396.2}, {"member": "GeH(GeH₃)₂–H", "ωB97M-V": -351.1, "PBE0-D3(BJ)": -346.7, "r²SCAN-D4": -348.1, "LC-ωPBE-D3(BJ)": -351.4, "CCSD(T)": -360.8, "ωB97M-V in C-PCM": -342.4}], "agreement": {"margin": 4.0, "all methods": {"on_each_member's_sign": {"agree": 2, "disagree": 0}, "on_each_pair's_order": {"agree": 1, "disagree": 0}}, "PBE0-D3(BJ) against ωB97M-V": {"on_each_member's_sign": {"agree": 2, "disagree": 0}, "on_each_pair's_order": {"agree": 1, "disagree": 0}, "mean_difference": 5.1, "mean_absolute_difference_as_percent_of_the_mean_size": 1.4, "mean_absolute_difference_in_changes_between_members_as_percent_of_their_mean_size": 2.9}, "r²SCAN-D4 against ωB97M-V": {"on_each_member's_sign": {"agree": 2, "disagree": 0}, "on_each_pair's_order": {"agree": 1, "disagree": 0}, "mean_difference": 3.35, "mean_absolute_difference_as_percent_of_the_mean_size": 0.9, "mean_absolute_difference_in_changes_between_members_as_percent_of_their_mean_size": 1.5}, "LC-ωPBE-D3(BJ) against ωB97M-V": {"on_each_member's_sign": {"agree": 2, "disagree": 0}, "on_each_pair's_order": {"agree": 1, "disagree": 0}, "mean_difference": -0.45, "mean_absolute_difference_as_percent_of_the_mean_size": 0.1, "mean_absolute_difference_in_changes_between_members_as_percent_of_their_mean_size": 0.6}, "CCSD(T) against ωB97M-V": {"on_each_member's_sign": {"agree": 2, "disagree": 0}, "on_each_pair's_order": {"agree": 1, "disagree": 0}, "mean_difference": -10.2, "mean_absolute_difference_as_percent_of_the_mean_size": 2.7, "mean_absolute_difference_in_changes_between_members_as_percent_of_their_mean_size": 2.3}, "ωB97M-V in C-PCM against ωB97M-V": {"on_each_member's_sign": {"agree": 2, "disagree": 0}, "on_each_pair's_order": {"agree": 1, "disagree": 0}, "mean_difference": 5.65, "mean_absolute_difference_as_percent_of_the_mean_size": 1.5, "mean_absolute_difference_in_changes_between_members_as_percent_of_their_mean_size": 12.8}}}]}